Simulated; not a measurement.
{"formula": "CdZnSeS", "space_group": "P3m1", "property": "Pockels effect", "method": {"name": "r²SCAN perturbation theory for χ⁽²⁾, the Raman tensors, the Born charges and the vibrations at Γ, in a clamped cell at 0 K and at low optical frequency", "program": "The DFT code, with our own scripts for combining those by Veithen, Gonze and Ghosez's formula", "known_error": "In our tests on three crystals whose gaps in r²SCAN are under 1.5 eV, CdSe's r was 0.9 times the measured one, GaAs's 1.4 times, and CuCl's had the wrong sign."}, "notes": ["r is in Voigt's notation, with x along a and z along c. Symmetry gives the entries that aren't listed, and all change sign in the inverted crystal.", "Each largest value is over all polarisations of the light and directions of the field. The field's sense, which isn't given, is the one that makes r positive, and its parts' signs follow that.", "A field E changes the refractive index n by −n³rE/2.", "The remaining notes are on the crystal's structure and ground state.", "The gap in r²SCAN is typically 20 to 30% too narrow, by our tests."], "structure": {"cell": {"a": 4.041, "c": 6.775}, "sites": [["Cd", "1a", 0, 0, 0], ["Zn", "1b", "1/3", "2/3", 0.4721], ["Se", "1b", "1/3", "2/3", 0.833], ["S", "1a", 0, 0, 0.3733]], "relaxed_in": "r²SCAN", "starting_structure": "a calculated one from the Materials Project"}, "values": {"largest_r_pm_per_V": 4.07, "largest_n3r_pm_per_V": 62.4, "largest_n3r_over_the_permittivity_along_the_field_pm_per_V": 6.55, "of_the_largest_r": {"light_polarised": "along c", "field": "along c", "electrons_part_pm_per_V": 3.71, "ions_part_pm_per_V": 0.36, "clamped_permittivity_along_the_field": 9.54, "vibrations_that_give_most": [{"frequency_cm-1": 208, "part_pm_per_V": 0.46, "kinetic_energy": "52% on Se and 43% on Zn"}, {"frequency_cm-1": 278, "part_pm_per_V": -0.33, "kinetic_energy": "86% on S"}, {"frequency_cm-1": 162, "part_pm_per_V": 0.23, "kinetic_energy": "51% on Cd, 34% on Zn and 14% on Se"}]}, "r_pm_per_V": {"r33": -4.07, "r51": 0.42, "r22": -0.34, "r13": 0.17}, "electrons_parts_pm_per_V": {"r33": -3.71, "r51": -0.11, "r22": -0.35, "r13": -0.12}, "ions_parts_pm_per_V": {"r33": -0.36, "r51": 0.54, "r22": 0.01, "r13": 0.29}, "refractive_indices_for_light_polarised": {"across c": 2.438, "along c": 2.484}}, "ground_state": {"method": "r²SCAN", "program": "dft", "energy_above_hull_meV_per_atom": 87, "magnetic_order": "none"}, "notes_on_the_results": {"notes": ["The electrons' response keeps r²SCAN's own gap, which is about 1.1 eV on its k-mesh, though a mesh can miss the band edges. The cell is clamped, as above its acoustic resonances, so the part that a piezoelectric strain adds is left out.", "The product n³r is largest for about the same light and field as r.", "The ratio of n³r to the clamped permittivity along the field is largest for about the same light and field as r."]}, "run_times": {"this_property": ["r²SCAN DFPT Raman tensors and χ⁽²⁾ with their ground state (4 atoms, 144 k-points, 1,008-point k-mesh for the density and further k-points of its own for the field's response): 2.8 min on 16 vCPUs (AMD EPYC).", "r²SCAN DFPT Γ-point phonons, permittivity and Born charges with their ground state (4 atoms, 288 k-points, 1,125-point k-mesh for the density and further k-points of its own for the field's response): 34 s on 16 vCPUs (AMD EPYC).", "Together these used 54 vCPU-minutes."]}}